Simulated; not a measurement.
{"reaction": "Rh(EtCp)(C2H4)2 + H2 → RhH(C2H4)2 + EtCpH", "what": "Exchange of EtCp in (ethylcyclopentadienyl)bis(ethylene)rhodium with H2, in the gas", "ligands": {"EtCp": "ethylcyclopentadienyl", "C2H4": "ethylene"}, "about": "Each species is calculated as one uncharged molecule in vacuum, in its lowest form found, whatever its form in a real solid, liquid or vapour. Molecules are chosen to fill series, and some have never been made.", "series": ["Exchange of X in Rh(C2H4)2X with H2, in the gas"], "method": {"program": "The DFT code, in Gaussian basis sets, with all electrons and scalar relativity (X2C).", "structures": "Shapes, conformers and spins were searched with the learned potential OrbMol-v2. The lowest few of each spin were then relaxed in PBE0-D3(BJ), which also gave the harmonic vibrations. That used x2c-TZVPPall on C and H, and the energies' basis on other atoms.", "energies": "Single points on those structures, each with a search for lower electronic states, in x2c-TZVPPall (quadruple zeta from K on) with added diffuse functions, and with no counterpoise correction. Open shells are unrestricted, and so is a singlet where that lowers it. Each species has the spin that is lowest in ωB97M-V, which is the main method. ωB97M(2) is a double hybrid. Its second-order term can fail badly for a partly filled d shell, above all in the first row.", "CCSD(T)": "On restricted Hartree–Fock orbitals, in x2c-TZVPPall, plus MP2's change on going to x2c-QZVPPall with added diffuse functions. Hf to Hg instead have cc-pwCVTZ-PP and cc-pwCVQZ-PP, with core potentials. The valence is correlated, with any shells just under it, and the rest is frozen. It isn't extrapolated to a complete basis.", "thermal_terms": "An ideal gas at 1 bar, of rigid rotors with PBE0-D3(BJ)'s unscaled harmonic vibrations. The entropy of modes under about 100 cm⁻¹ is damped by Grimme's formula. Only one conformer counts, so entropies and free energies of floppy molecules are rough. All the methods share these terms, and the spin–orbit shift.", "charges_and_bond_orders": "Intrinsic charges and spin populations come from the DFT code's own form of intrinsic atomic orbitals, and bond orders are Wiberg–Mayer indices in similar orbitals.", "spin_orbit_coupling": "Its shift is that of self-consistent two-component PBE0, in a triple-zeta basis with spin–orbit core potentials on heavy atoms. A light degenerate radical has its first-order lowering instead, and a free F, Cl or Br atom has its hydride's shift plus that lowering (an atom's from the DFT code's built-in PBE atom)."}, "check_against_measurements": "This reaction counts as unchecked, as the check had too few cases like it. On 30 measured exchange enthalpies (nearly all the mean, per ligand, of replacing all of a centre's halides, methyls or hydrides with HF or water), ωB97M-V is off by a mean of 5 kJ/mol (11%), and passes the marks that were set beforehand.", "check_of_the_search": "Of 139 random reactions that were searched again, with 2.5 times the effort and other random starts, 0 of 263 species and 2 of 32 saddles came out over 4 kJ/mol lower. The largest fall in a barrier was 41 kJ/mol (13%). The reaction enthalpies moved by a mean of 0.1 kJ/mol (0.04%). That leaves out 1 whose repeat hadn't ended.", "doubts": ["Some of these results are doubtful; see the notes after them."], "products_less_reactants": {"enthalpy_at_298_K_kJ_per_mol": {"ωB97M-V": 170.0, "PBE0-D3(BJ)": 164.8, "r²SCAN-D4": 168.7, "ωB97M(2)": 207.7, "CCSD(T)": 187.9}, "agreement": "The 5 values agree on its sign. They span 43 kJ/mol, or 25% of ωB97M-V's.", "its_parts_kJ_per_mol": {"ωB97M-V electronic energy": 163.6, "spin–orbit shift": -0.1, "PBE0-D3(BJ) zero-point energy": 10.8, "heating to 298 K": -4.2}, "PBE0-D3(BJ)_entropy_at_298_K_J_per_mol_K": 83, "ωB97M-V_Gibbs_energy_at_1_bar_kJ_per_mol": {"298 K": 145, "500 K": 129, "700 K": 113}, "D3(BJ)_dispersion's_part_of_PBE0's_value_kJ_per_mol": 24.8}, "barrier": {"path": "One step, in the reactant's spin, in which one molecule of the co-reactant binds to the centre, and passes a hydrogen to the leaving ligand's donor atom. No other mechanism was searched, and one may be faster. Oxidative addition followed by reductive elimination, a common path on a centre with d electrons to spare, wasn't searched.", "search": "It's the lowest found in 40 tries with the learned potential OrbMol-v2, refined in PBE0-D3(BJ). It was followed downhill to both sides in PBE0-D3(BJ) too.", "check_against_measurements": "This kind of step is unchecked, as the check had no such case. A check on 9 measured activation energies (of β-hydride elimination from alkyls of B, Al and Ga, and of the decay of SiH4, Si2H6 and GeH4) missed its marks, as only 5 gave a saddle in PBE0. With ωB97M-V added for such saddles, 9 of the same cases give one, and ωB97M-V is off by a mean of 10 kJ/mol (6.3%), and most on Si2H6, whose saddle lies under its products. Its changes between like molecules are 83% off, and too few are clear for a verdict.", "from_the_separate_reactants_to_the_saddle_without_tunnelling": {"enthalpy_at_298_K_kJ_per_mol": {"ωB97M-V": 175.9, "PBE0-D3(BJ)": 156.4, "r²SCAN-D4": 149.2, "ωB97M(2)": 186.4, "CCSD(T)": 180.2}, "agreement": "The 5 values agree on its sign. They span 37 kJ/mol, or 21% of ωB97M-V's.", "its_parts_kJ_per_mol": {"ωB97M-V electronic energy": 176.1, "spin–orbit shift": 0.0, "PBE0-D3(BJ) zero-point energy": 5.5, "heating to 298 K": -5.7}, "PBE0-D3(BJ)_entropy_at_298_K_J_per_mol_K": -109, "ωB97M-V_Gibbs_energy_at_1_bar_kJ_per_mol": {"298 K": 208, "500 K": 232, "700 K": 257}, "D3(BJ)_dispersion's_part_of_PBE0's_value_kJ_per_mol": -1.8}, "saddle_in_PBE0-D3(BJ)": {"imaginary_wavenumber_cm⁻¹": 1113, "breaking": [{"bond": "H–H", "length_Å": 1.179, "order": 0.28}, {"bond": "Rh–C", "length_Å": 2.721, "order": 0.06}], "forming": [{"bond": "C–H", "length_Å": 1.452, "order": 0.42}, {"bond": "Rh–H", "length_Å": 1.621, "order": 0.47}], "moving_hydrogen's_intrinsic_charge_e": 0.12, "centre's_intrinsic_charge_e": 0.54, "atoms_Å": "Rh 0.000 0.000 0.000; C 1.116 -1.472 -1.998; C 1.859 -2.540 -1.402; C 3.319 -2.784 -1.598; C 4.203 -1.779 -0.863; C 1.059 -3.094 -0.424; C -0.231 -2.502 -0.451; C -0.262 -1.557 -1.492; H 1.383 -0.968 -2.918; H 3.560 -2.762 -2.665; H 3.553 -3.793 -1.250; H 4.001 -1.794 0.210; H 4.024 -0.762 -1.218; H 5.261 -2.004 -1.012; H 1.378 -3.845 0.287; H -1.084 -2.835 0.121; H -1.131 -1.259 -2.062; C -1.662 1.163 -0.809; C -2.175 0.209 0.043; H -1.575 2.194 -0.492; H -1.648 1.009 -1.882; H -2.580 -0.721 -0.338; H -2.499 0.475 1.041; C 0.708 1.796 0.899; C 0.092 1.010 1.871; H 0.209 2.673 0.505; H 1.789 1.821 0.822; H -0.897 1.269 2.230; H 0.680 0.409 2.554; H 1.537 -0.443 0.261; H 1.471 -0.582 -0.908"}}, "rates": {"method": "Transition-state theory for this one path, with no tunnelling or recrossing, for a free precursor molecule in 100 Pa of the co-reactant. It's capped where the step or its reverse would outrun the collisions of hard spheres 5 Å across. Oxidative addition followed by reductive elimination, a common path on a centre with d electrons to spare, wasn't searched. It's the forward rate alone, in the high-pressure limit, so a small molecule at a reactor's pressure can be far slower, and a surface far faster. The rates aren't checked against measurements, and an error of 10 kJ/mol changes one 8-fold at 300 °C. The methods share their entropies, whose error can be tenfold too, and isn't in the spread.", "200 °C": {"log10_of_the_rate_per_s": {"ωB97M-V": -15.3, "PBE0-D3(BJ)": -13.1, "r²SCAN-D4": -12.3, "ωB97M(2)": -16.4, "CCSD(T)": -15.8}, "spread_across_methods_in_powers_of_ten": 4.1, "in_ωB97M-V": {"set_by": "the saddle", "ΔH_kJ_per_mol": 174, "log10_of_the_prefactor_of_exp(−ΔH/RT)_per_s": 3.9}}, "300 °C": {"log10_of_the_rate_per_s": {"ωB97M-V": -11.9, "PBE0-D3(BJ)": -10.1, "r²SCAN-D4": -9.5, "ωB97M(2)": -12.9, "CCSD(T)": -12.3}, "spread_across_methods_in_powers_of_ten": 3.4, "in_ωB97M-V": {"set_by": "the saddle", "ΔH_kJ_per_mol": 173, "log10_of_the_prefactor_of_exp(−ΔH/RT)_per_s": 3.8}}, "400 °C": {"log10_of_the_rate_per_s": {"ωB97M-V": -9.5, "PBE0-D3(BJ)": -8.0, "r²SCAN-D4": -7.5, "ωB97M(2)": -10.4, "CCSD(T)": -9.9}, "spread_across_methods_in_powers_of_ten": 2.9, "in_ωB97M-V": {"set_by": "the saddle", "ΔH_kJ_per_mol": 173, "log10_of_the_prefactor_of_exp(−ΔH/RT)_per_s": 3.8}}}, "species": [{"species": "Rh(EtCp)(C2H4)2", "name": "(ethylcyclopentadienyl)bis(ethylene)rhodium", "formula": "C11H17Rh", "spin": "singlet", "spins_tried": ["singlet", "triplet"], "starts_relaxed": {"by the learned potential": 50, "by DFT, until clearly higher": 5}, "in_PBE0-D3(BJ)": {"bonds_to_the_centre": [{"ligand": "EtCp", "count": 1, "binds": "by 5 of its 5 possible donor atoms", "distances_Å": {"Rh–C": [2.195, 2.214, 2.236, 2.265, 2.28]}, "sum_of_those_bonds'_orders": 1.1, "ligand's_intrinsic_charge_e": -0.33}, {"ligand": "C2H4", "count": 2, "binds": "by 2 of its 2 possible donor atoms", "distances_Å": {"Rh–C": [2.105, 2.108]}, "sum_of_those_bonds'_orders": 1.06, "ligand's_intrinsic_charge_e": -0.22}], "angles_degrees": {"C2H4–Rh–C2H4": [95], "C2H4–Rh–EtCp": [132, 133]}, "centre's_charge_e": {"intrinsic": 0.76, "Bader": 0.51}, "dipole_moment_D": 1.15, "highest_filled_level_eV": -5.62, "orbital_gap_eV": 5.25, "zero_point_energy_kJ_per_mol": 656.0, "entropy_at_298_K_J_per_mol_K": 474, "strongest_harmonic_infrared_bands_[cm⁻¹,km/mol]": [[797, 28], [1226, 28], [1242, 35], [3130, 99], [3228, 46]], "atoms_Å": "Rh 0.000 0.000 0.000; C 0.975 -2.022 0.300; C -0.386 -2.247 0.017; C -1.385 -2.966 0.862; C -1.115 -2.882 2.354; C -0.641 -1.689 -1.280; C 0.565 -1.175 -1.816; C 1.554 -1.325 -0.806; H 1.491 -2.302 1.204; H -1.410 -4.017 0.551; H -2.381 -2.572 0.641; H -1.083 -1.841 2.680; H -0.159 -3.342 2.612; H -1.891 -3.400 2.920; H -1.598 -1.709 -1.780; H 0.700 -0.728 -2.787; H 2.587 -1.022 -0.882; C -1.769 0.618 0.966; C -1.680 1.233 -0.298; H -2.422 -0.238 1.105; H -1.603 1.198 1.866; H -1.439 2.287 -0.369; H -2.270 0.858 -1.127; C 1.078 1.188 1.368; C 1.176 1.748 0.080; H 1.905 0.615 1.774; H 0.456 1.660 2.118; H 2.079 1.608 -0.504; H 0.629 2.649 -0.163"}}, {"species": "H2", "name": "hydrogen", "formula": "H2", "smiles": "[H][H]", "spin": "singlet"}, {"species": "RhH(C2H4)2", "name": "bis(ethylene)hydridorhodium", "formula": "C4H9Rh", "spin": "singlet", "spins_tried": ["singlet", "triplet"], "starts_relaxed": {"by the learned potential": 38, "by DFT, until clearly higher": 3}, "in_PBE0-D3(BJ)": {"bonds_to_the_centre": [{"ligand": "H", "count": 1, "distances_Å": {"Rh–H": 1.5}, "bond_order": 0.91, "relaxed_force_constant_N_per_m": 308, "ligand's_intrinsic_charge_e": 0.0}, {"ligand": "C2H4", "count": 2, "binds": "by 2 of its 2 possible donor atoms", "distances_Å": {"Rh–C": [2.105, 2.126]}, "sum_of_those_bonds'_orders": 1.03, "ligand's_intrinsic_charge_e": -0.21}], "angles_degrees": {"C2H4–Rh–C2H4": [140], "C2H4–Rh–H": [90]}, "centre's_charge_e": {"intrinsic": 0.42, "Bader": 0.34}, "dipole_moment_D": 0.97, "highest_filled_level_eV": -6.51, "orbital_gap_eV": 4.97, "zero_point_energy_kJ_per_mol": 301.0, "entropy_at_298_K_J_per_mol_K": 348, "strongest_harmonic_infrared_bands_[cm⁻¹,km/mol]": [[368, 41], [456, 25], [1242, 88], [2293, 39], [3109, 29]], "atoms_Å": "Rh 0.000 0.000 0.000; H -1.224 0.590 -0.636; C 0.678 -0.703 -1.889; C 1.114 0.609 -1.679; H 1.371 -1.530 -1.757; H -0.150 -0.901 -2.561; H 0.630 1.443 -2.175; H 2.137 0.807 -1.368; C 0.136 1.709 1.222; C -0.593 0.731 1.906; H 1.181 1.887 1.464; H -0.363 2.551 0.754; H -0.117 0.157 2.697; H -1.673 0.809 1.983"}}, {"species": "EtCpH", "name": "1-ethylcyclopentadiene", "formula": "C7H10", "smiles": "CCC1=CC=CC1", "spin": "singlet"}], "notes_on_the_results": {"doubts": ["The reaction energy by ωB97M(2) lies 38 kJ/mol outside the range of ωB97M-V, PBE0-D3(BJ) and r²SCAN-D4. Either side may be wrong, as where one determinant describes a species badly."]}, "run_times": ["search over shapes, conformers and spins, with the learned potential OrbMol-v2, 4 runs (2 to 29 atoms): 10 to 263 s each on 4 vCPUs (AMD EPYC).", "PBE0-D3(BJ) relaxations and vibrations, in the DFT code (29 atoms): 564 s on 16 vCPUs (AMD EPYC).", "single points in four functionals, with PBE0's charges and bond orders, in the DFT code, 2 runs (29 to 31 atoms): 264 to 300 s each on 16 vCPUs (AMD EPYC).", "PBE0-D3(BJ) relaxations and vibrations, in the DFT code, 2 runs (2 to 14 atoms): 3 to 204 s each on 4 vCPUs (AMD EPYC).", "single points in four functionals, with PBE0's charges and bond orders, in the DFT code, 2 runs (2 to 14 atoms): 10 to 247 s each on 4 vCPUs (AMD EPYC).", "PBE0-D3(BJ) relaxations and vibrations, in the DFT code (17 atoms): 26 s on 8 vCPUs (AMD EPYC).", "single points in four functionals, with PBE0's charges and bond orders, in the DFT code (17 atoms): 40 s on 8 vCPUs (AMD EPYC).", "PBE0 single points without and with spin–orbit coupling, in the DFT code, 2 runs (29 to 31 atoms): 27 to 54 s each on 8 vCPUs (AMD EPYC).", "CCSD(T) in a triple-zeta basis, and MP2 in a quadruple-zeta one, in the DFT code, 2 runs (29 to 31 atoms): 75 to 77 s each on one H200.", "PBE0 single points without and with spin–orbit coupling, in the DFT code, 3 runs (2 to 17 atoms): 3 to 14 s each on 4 vCPUs (AMD EPYC).", "CCSD(T) in a triple-zeta basis, and MP2 in a quadruple-zeta one, in the DFT code (2 atoms): 3 s on 4 vCPUs (AMD EPYC).", "CCSD(T) in a triple-zeta basis, and MP2 in a quadruple-zeta one, in the DFT code, 2 runs (14 to 17 atoms): 92 to 94 s each on 16 vCPUs (AMD EPYC).", "search for the saddle point, with the learned potential OrbMol-v2 (31 atoms): 936 s on 4 vCPUs (AMD EPYC).", "PBE0-D3(BJ) saddle search and vibrations, in the DFT code (31 atoms): 885 s on 16 vCPUs (AMD EPYC)."]}